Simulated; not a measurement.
{"formula": "LaBiOS2", "space_group": "P4/nmm", "property": "shifts of the vibrations at Γ with pressure", "method": {"name": "harmonic modes at Γ, from force constants by displacements in r²SCAN+rVV10, in cells with 2% less and more volume, with the shape and atoms relaxed", "program": "The DFT code, with our own scripts for the modes and their slopes", "known_error": "In our tests on 14 insulators without moments, half of 62 measured slopes, all under 10 cm⁻¹ per GPa, were met within 0.4, and nine in ten within 1.1."}, "notes": ["A Grüneisen parameter is −d ln ν/d ln V, and a slope is that times the frequency over the bulk modulus, both at zero pressure and 0 K.", "A line whose frequency is imaginary or zero is given no shift.", "Under 50 cm⁻¹ neither a Grüneisen parameter nor a slope counts as a value, since a small error in the forces can change them much.", "In our tests, two codes' Grüneisen parameters differed by up to 0.15 for lines above 170 cm⁻¹, and mostly by up to 0.4 for those from 90 to 150, and none under 90 was compared. For a line near 90 cm⁻¹ that pressure softens fast, they were −5.9 and −4.4.", "Polar modes are taken at their transverse frequencies.", "A negative frequency is an imaginary one.", "The vibrations are calculated without spin–orbit coupling, which can shift them with such heavy atoms.", "The remaining notes are on the crystal's structure and ground state.", "The ground state's two gaps alone don't show whether spin–orbit coupling has inverted the bands.", "Without spin–orbit coupling, the gap in r²SCAN+rVV10 of a compound of Pb, Bi or Po can be far wider than the real one, as it is in PbTe and Bi₂Te₃.", "With spin–orbit coupling a gap in r²SCAN+rVV10 is usually too narrow, unless the bands are inverted, so it needn't be nearer the real one than the gap without."], "caution": "Some of these results are doubtful; see the notes after them.", "values": {"highest_mode_slope_cm-1_per_GPa": null, "highest_mode_gruneisen_parameter": null, "least_gruneisen_parameter_of_modes_from_50_cm-1": null, "modes": [{"frequency_cm-1": -74, "symmetry": "Eu", "allowed_in": "infrared", "gruneisen_parameter": null, "slope_cm-1_per_GPa": null, "kinetic_energy_and_motion": "S 84%, Bi 15%; stretches Bi–S"}, {"frequency_cm-1": -68, "symmetry": "Eg", "allowed_in": "Raman", "gruneisen_parameter": null, "slope_cm-1_per_GPa": null, "kinetic_energy_and_motion": "S 75%, Bi 25%; stretches Bi–S"}, {"frequency_cm-1": 35, "symmetry": "Eg", "allowed_in": "Raman", "gruneisen_parameter": null, "slope_cm-1_per_GPa": null, "kinetic_energy_and_motion": "Bi 74%, S 26%"}, {"frequency_cm-1": 40, "symmetry": "Eu", "allowed_in": "infrared", "gruneisen_parameter": null, "slope_cm-1_per_GPa": null, "kinetic_energy_and_motion": "La 48%, Bi 35%"}, {"frequency_cm-1": 70, "symmetry": "A1g", "allowed_in": "Raman", "gruneisen_parameter": null, "slope_cm-1_per_GPa": null, "kinetic_energy_and_motion": "Bi 85%"}, {"frequency_cm-1": 70, "symmetry": "A2u", "allowed_in": "infrared", "gruneisen_parameter": null, "slope_cm-1_per_GPa": null, "kinetic_energy_and_motion": "La 53%, S 29%, Bi 15%"}, {"frequency_cm-1": 109, "symmetry": "Eg", "allowed_in": "Raman", "gruneisen_parameter": null, "slope_cm-1_per_GPa": null, "kinetic_energy_and_motion": "La 74%, S 26%"}, {"frequency_cm-1": 128, "symmetry": "A1g", "allowed_in": "Raman", "gruneisen_parameter": null, "slope_cm-1_per_GPa": null, "kinetic_energy_and_motion": "S 93%"}, {"frequency_cm-1": 136, "symmetry": "A2u", "allowed_in": "infrared", "gruneisen_parameter": null, "slope_cm-1_per_GPa": null, "kinetic_energy_and_motion": "S 63%, Bi 29%"}, {"frequency_cm-1": 159, "symmetry": "Eu", "allowed_in": "infrared", "gruneisen_parameter": null, "slope_cm-1_per_GPa": null, "kinetic_energy_and_motion": "S 89%"}, {"frequency_cm-1": 164, "symmetry": "Eg", "allowed_in": "Raman", "gruneisen_parameter": null, "slope_cm-1_per_GPa": null, "kinetic_energy_and_motion": "S 74%, La 26%"}, {"frequency_cm-1": 194, "symmetry": "A1g", "allowed_in": "Raman", "gruneisen_parameter": null, "slope_cm-1_per_GPa": null, "kinetic_energy_and_motion": "La 97%"}, {"frequency_cm-1": 306, "symmetry": "Eu", "allowed_in": "infrared", "gruneisen_parameter": null, "slope_cm-1_per_GPa": null, "kinetic_energy_and_motion": "O 91%; stretches La–O"}, {"frequency_cm-1": 313, "symmetry": "A2u", "allowed_in": "infrared", "gruneisen_parameter": null, "slope_cm-1_per_GPa": null, "kinetic_energy_and_motion": "S 84%; stretches Bi–S"}, {"frequency_cm-1": 313, "symmetry": "B1g", "allowed_in": "Raman", "gruneisen_parameter": null, "slope_cm-1_per_GPa": null, "kinetic_energy_and_motion": "O 100%; stretches La–O"}, {"frequency_cm-1": 365, "symmetry": "A1g", "allowed_in": "Raman", "gruneisen_parameter": null, "slope_cm-1_per_GPa": null, "kinetic_energy_and_motion": "S 91%; stretches Bi–S"}, {"frequency_cm-1": 445, "symmetry": "Eg", "allowed_in": "Raman", "gruneisen_parameter": null, "slope_cm-1_per_GPa": null, "kinetic_energy_and_motion": "O 100%; stretches La–O"}, {"frequency_cm-1": 505, "symmetry": "A2u", "allowed_in": "infrared", "gruneisen_parameter": null, "slope_cm-1_per_GPa": null, "kinetic_energy_and_motion": "O 83%; stretches La–O"}], "bulk_modulus_GPa": 64, "percent_change_of_axes_for_1_percent_of_volume": {"a": 0.21, "c": 0.58}}, "structure": {"origin_choice": 2, "cell": {"a": 4.031, "c": 13.976}, "sites": [["La", "2c", 0.25, 0.25, 0.0895], ["Bi", "2c", 0.25, 0.25, 0.6303], ["O", "2a", 0.75, 0.25, 0], ["S", "2c", 0.25, 0.25, 0.3902], ["S", "2c", 0.25, 0.25, 0.8084]], "relaxed_in": "r²SCAN+rVV10", "starting_structure": "a calculated one from the Materials Project"}, "ground_state": {"method": "r²SCAN+rVV10", "program": "dft", "energy_above_hull_meV_per_atom": 0, "magnetic_order": "none"}, "notes_on_the_results": {"notes": ["An imaginary frequency means that in r²SCAN+rVV10 the crystal would distort along that vibration. Moving the atoms along the vibration at 74i cm⁻¹ would lower the space group to Aem2 or Pmn2_1, or further, depending on how its components are combined.", "No shift counts as a value, since the structure is unstable as calculated.", "Its harmonic spectrum, by frozen waves, has a mode of 74i cm⁻¹ at Z, so the crystal may distort at 0 K, and all of this is for the undistorted structure.", "The remaining notes are on the crystal's structure and ground state.", "Learned potentials relaxed some other structures of this formula and put them higher, and DFT didn't calculate them, so one may still be lower."]}, "run_times": {"this_property": ["r²SCAN+rVV10 relaxation in a fixed cell, 5 runs (10 atoms, 243 k-points): from 7 s (3 steps) to 15 s (5 steps) on 16 vCPUs (AMD EPYC), summing to 56 s.", "r²SCAN+rVV10 finite-difference Γ-point phonons with their ground state, 3 runs (10 atoms, 128 k-points): 46 to 57 s each on 16 vCPUs (AMD EPYC), summing to 2.5 min.", "Together these used 55 vCPU-minutes."]}}